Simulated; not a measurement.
{"formula": "Mo3SCl7", "space_group": "P3m1", "property": "orbital make-up of the electronic states", "method": {"name": "r²SCAN+U+rVV10 (U = 2.7 eV on Mo), with Löwdin's projections of the states", "program": "our DFT code", "known_error": "In our tests on eleven compounds of Cr to Ni, VASP's U, which acts on other orbitals than our DFT code's, gave the d states 1 to 9 points more of the valence edge, in one made the lowest empty state another band's, and moved the d states' centre up by up to 0.4 eV and the anion's p down by up to 0.6 in the five where those were compared, while another choice of orbitals often changes a share by 10 to 60% of itself."}, "notes": ["Our DFT code projects the states on free atoms' orbitals, made orthogonal by Löwdin's method, and our own script averages over energy, so counts and shares are approximate.", "A shell's centre is the mean energy of the middle 80% of its filled states, over all its element's atoms, and its marks are the means around their 10% and 90% points. Its count includes its share of the bonds, so a formally empty shell has one too.", "Energies are from the valence-band top, and states are counted down to −17 eV. A shell may have gaps between its marks, so its centre is a mean and needn't be a level. Weight in a distant band can pull a mark far out, and the centre too.", "The U lowers the filled states of the shell that it acts on and raises the empty ones, so these figures depend on its size.", "The shares of the highest filled and the lowest empty state are means over any states that are degenerate with them. Those within 0.3 eV can differ, since a flatter band nearby can outweigh that state.", "The rest of the states lies in shells that aren't named, such as most elements' outer s, or in no orbital, as between the atoms. Most metals' empty p shells aren't projected on, so their neighbours' counts and shares take in part of that weight.", "The remaining notes are on the crystal's structure and ground state.", "r²SCAN+U+rVV10 can choose the wrong magnetic order, or give one to a crystal that really has none."], "caution": "The crystal's structure or ground state is in some doubt; see the notes after the results.", "structure": {"cell": {"a": 7.195, "c": 5.824}, "sites": [["Mo", "3d", 0.1625, 0.8375, 0], ["S", "1a", 0, 0, 0.2379], ["Cl", "1b", "1/3", "2/3", 0.7462], ["Cl", "3d", 0.4958, 0.5042, 0.2333], ["Cl", "3d", 0.8372, 0.1628, 0.7557]], "relaxed_in": "r²SCAN+U+rVV10 (U = 2.7 eV on Mo)", "starting_structure": "a calculated one, made by putting other elements into a structure from the Materials Project or the Crystallography Open Database and relaxing it with the learned potential PET-OMat"}, "values": {"filled_shells": {"Mo 4d": {"electrons_per_atom": 4.6, "centre_eV": -3.03, "lower_mark_eV": null, "upper_mark_eV": -0.7}, "S 3p": {"electrons_per_atom": 4.5, "centre_eV": -2.14, "lower_mark_eV": -4.3, "upper_mark_eV": -0.6}, "Cl 3p": {"electrons_per_atom": 5.4, "centre_eV": -3.2, "lower_mark_eV": -4.8, "upper_mark_eV": -1.4}}, "shares_within_0.3_eV_of_the_valence_band_top_percent": {"Mo 4d": 40, "Cl 3p": 34, "S 3p": 23, "the rest": 3}, "shares_within_0.3_eV_of_the_conduction_band_bottom_percent": {"Mo 4d": 73, "Cl 3p": 15, "S 3p": 5, "the rest": 8}, "shares_of_the_highest_filled_state_percent": {"Mo 4d": 42, "Cl 3p": 37, "S 3p": 19, "the rest": 2}, "shares_of_the_lowest_empty_state_percent": {"Mo 4d": 79, "Cl 3p": 9, "S 3p": 4, "the rest": 9}, "other_spins_edge_below_the_valence_band_top_eV": 0.39, "other_spins_edge_above_the_conduction_band_bottom_eV": 0.02, "top_and_bottom_have_opposite_spins": true}, "ground_state": {"method": "r²SCAN+U+rVV10", "program": "our DFT code", "energy_above_hull_meV_per_atom": 18, "magnetic_order": "ferrimagnetic", "kind_of_order_is_decided_in_this_method": false}, "notes_on_the_results": {"notes": ["Part of Mo 4d lies far down, among the s bands, which pull its lower mark down to −6.7 eV, so that isn't given as a value.", "The remaining notes are on the crystal's structure and ground state.", "The crystal's relaxation moved far from the starting structure.", "The magnetic order is undecided, since most of the net moment is that of Mo spins, alone or in chains or layers, on which the other spins' couplings largely cancel, and no order was obtained that differs only in that these alternate.", "In its magnetic order, a distortion strains the crystal by up to 1.5% and shifts atoms by up to 0.04 Å, which is averaged out in the structure that is given.", "A U works against bonds between atoms of Mo or W, and favours moments in their place. In this crystal, atoms of Mo or W have moments, and their polyhedra share edges or faces. Not all such neighbours really bond. But if these do, their moments, their couplings and the gap may be false, and a form with shorter bonds may be more stable.", "The gap in r²SCAN+U+rVV10 may be too narrow, but a U on Mo or W can also open a gap in a crystal that is really a metal."]}, "run_times": {"this_property": ["Our DFT code, r²SCAN+U+rVV10 single point with density of states (11 atoms, 80 k-points, 810-point k-mesh for the density of states, spin-polarised): 2.0 min on 16 vCPUs (Intel Xeon)."]}}